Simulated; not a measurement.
{"formula": "MgGaSn2", "space_group": "P4/mmm", "property": "Bader charges", "method": {"name": "r²SCAN, with Bader's analysis of the density", "program": "our DFT code", "known_error": "In our tests on over 100 crystals, our DFT code's and VASP's mean charges of an element differed by 0.01 e in the median, and by about 0.3 e at most, in perchlorates, where our DFT code's match a calculation with all the electrons."}, "notes": ["A Bader charge is not an oxidation state: in a salt it's usually smaller, and in an alloy it also counts how the atoms share the space.", "Our own script averages the atoms' charges, and gives any maximum of the density on a bond between two like atoms of a non-metal or metalloid to those atoms.", "Electrons between the atoms, as in an electride, count as an atom's unless the density has a maximum there.", "The values leave out spin–orbit coupling.", "The remaining notes are on the crystal's structure and ground state.", "r²SCAN puts grey tin, the reference for Sn, about 0.1 eV per atom too far below white tin, the metal (against the real difference in Mehl et al., arXiv:2010.07168). So a metal's formation energy can be about 0.1 eV too high for each Sn atom, as our fit to measured intermetallics also finds, with a wide scatter. That changes its energy above the hull only where elemental Sn is a competing phase."], "caution": "The crystal's structure or ground state is in some doubt; see the notes after the results.", "values": {"mean_charges_e": {"Mg": 1.45, "Ga": 0.05, "Sn": -0.75}, "mean_basin_volumes_Å3": {"Mg": 8.1, "Ga": 20.2, "Sn": 32.5}}, "structure": {"cell": {"a": 3.332, "c": 8.41}, "sites": [["Mg", "1a", 0, 0, 0], ["Ga", "1b", 0, 0, 0.5], ["Sn", "2h", 0.5, 0.5, 0.2523]], "relaxed_in": "r²SCAN", "starting_structure": "a calculated one from the Alexandria database"}, "ground_state": {"method": "r²SCAN", "program": "our DFT code", "energy_above_hull_meV_per_atom": 182, "magnetic_order": "none"}, "notes_on_the_results": {"notes": ["The remaining notes are on the crystal's structure and ground state.", "The crystal's relaxation moved far from the starting structure."]}, "run_times": {"this_property": ["Our DFT code, r²SCAN single point with Bader charges (4 atoms, 2,250 k-points): 41 s on 4 vCPUs (Intel Xeon)."]}}